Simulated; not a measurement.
{"reaction": "SEt2 → SEt + Et", "what": "Loss of Et from diethylsulfur as a radical, in the gas", "ligands": {"Et": "ethyl"}, "about": "Each species is calculated as one uncharged molecule in vacuum, in its lowest form found, whatever its form in a real solid, liquid or vapour. Molecules are chosen to fill series, and some have never been made.", "series": ["Loss of Et from MEt2 as a radical, in the gas", "Loss of X from SX2 as a radical, in the gas"], "method": {"program": "The DFT code, in Gaussian basis sets, with all electrons and scalar relativity (X2C).", "structures": "Shapes, conformers and spins were searched with the learned potential OrbMol-v2. The lowest few of each spin were then relaxed in PBE0-D3(BJ), which also gave the harmonic vibrations. That used x2c-TZVPPall on C and H, and the energies' basis on other atoms.", "energies": "Single points on those structures, each with a search for lower electronic states, in x2c-TZVPPall (quadruple zeta from K on) with added diffuse functions, and with no counterpoise correction. Open shells are unrestricted, and so is a singlet where that lowers it. Each species has the spin that is lowest in ωB97M-V, which is the main method. ωB97M(2) is a double hybrid.", "CCSD(T)": "On restricted Hartree–Fock orbitals, in x2c-TZVPPall, plus MP2's change on going to x2c-QZVPPall with added diffuse functions. Hf to Hg instead have cc-pwCVTZ-PP and cc-pwCVQZ-PP, with core potentials. The valence is correlated, with any shells just under it, and the rest is frozen. It isn't extrapolated to a complete basis.", "thermal_terms": "An ideal gas at 1 bar, of rigid rotors with PBE0-D3(BJ)'s unscaled harmonic vibrations. The entropy of modes under about 100 cm⁻¹ is damped by Grimme's formula. Only one conformer counts, so entropies and free energies of floppy molecules are rough. All the methods share these terms, and the spin–orbit shift.", "charges_and_bond_orders": "Intrinsic charges and spin populations come from the DFT code's own form of intrinsic atomic orbitals, and bond orders are Wiberg–Mayer indices in similar orbitals.", "spin_orbit_coupling": "Only degenerate radicals' first-order lowering is counted, from their PBE0 orbitals, or for a free atom from the DFT code's built-in PBE atom."}, "check_against_measurements": "This reaction counts as unchecked, as the check had too few cases like it. On 36 measured main-group bond enthalpies (nearly all to H, halogens or alkyls, and none of them to Ga or In), ωB97M-V is off by a mean of 10 kJ/mol (3.1%), and passes the marks that were set beforehand.", "check_of_the_search": "Of 139 random reactions that were searched again, with 2.5 times the effort and other random starts, 0 of 263 species and 2 of 32 saddles came out over 4 kJ/mol lower. The largest fall in a barrier was 41 kJ/mol (13%). The reaction enthalpies moved by a mean of 0.1 kJ/mol (0.04%). That leaves out 1 whose repeat hadn't ended.", "products_less_reactants": {"enthalpy_at_298_K_kJ_per_mol": {"ωB97M-V": 302.5, "PBE0-D3(BJ)": 293.0, "r²SCAN-D4": 275.0, "ωB97M(2)": 306.5, "CCSD(T)": 300.2}, "agreement": "The 5 values agree on its sign. They span 32 kJ/mol, or 10% of ωB97M-V's.", "its_parts_kJ_per_mol": {"ωB97M-V electronic energy": 321.8, "spin–orbit shift": 0.0, "PBE0-D3(BJ) zero-point energy": -24.4, "heating to 298 K": 5.1}, "PBE0-D3(BJ)_entropy_at_298_K_J_per_mol_K": 195, "ωB97M-V_Gibbs_energy_at_1_bar_kJ_per_mol": {"298 K": 244, "500 K": 204, "700 K": 163}, "D3(BJ)_dispersion's_part_of_PBE0's_value_kJ_per_mol": 11.3}, "the_broken_bond_in_PBE0-D3(BJ)": {"ligand": "Et", "distances_Å": {"S–C": 1.807}, "bond_order": 1.0, "relaxed_force_constant_N_per_m": 292, "ligand's_intrinsic_charge_e": -0.04, "ligand's_Bader_charge_e": 0.01, "electronic_energy_to_part_the_unrelaxed_fragments_kJ_per_mol": 345, "their_relaxation_afterwards_kJ_per_mol": {"the rest": -1, "the ligand": -32}}, "ceilings_on_the_rate": {"method": "A rough ceiling, as no path was searched: the equilibrium constant, times the rate at which the two products would rejoin if every collision of hard spheres 5 Å across did so, and at most kT/h. A barrier to rejoining, a change of spin or the need to line up makes the real rate lower, perhaps by powers of ten. It's the forward rate alone, in the high-pressure limit, so a small molecule at a reactor's pressure can be far slower, and a surface far faster. The rates aren't checked against measurements, and an error of 10 kJ/mol changes one 8-fold at 300 °C. The methods share their entropies, whose error can be tenfold too, and isn't in the spread.", "200 °C": {"log10_of_the_rate_per_s": {"ωB97M-V": -13.2, "PBE0-D3(BJ)": -12.1, "r²SCAN-D4": -10.1, "ωB97M(2)": -13.6, "CCSD(T)": -12.9}, "spread_across_methods_in_powers_of_ten": 3.5, "in_ωB97M-V": {"set_by": "the products' parting", "ΔH_kJ_per_mol": 303, "log10_of_the_prefactor_of_exp(−ΔH/RT)_per_s": 20.3}}, "300 °C": {"log10_of_the_rate_per_s": {"ωB97M-V": -7.3, "PBE0-D3(BJ)": -6.5, "r²SCAN-D4": -4.8, "ωB97M(2)": -7.7, "CCSD(T)": -7.1}, "spread_across_methods_in_powers_of_ten": 2.9, "in_ωB97M-V": {"set_by": "the products' parting", "ΔH_kJ_per_mol": 303, "log10_of_the_prefactor_of_exp(−ΔH/RT)_per_s": 20.3}}, "400 °C": {"log10_of_the_rate_per_s": {"ωB97M-V": -3.2, "PBE0-D3(BJ)": -2.5, "r²SCAN-D4": -1.1, "ωB97M(2)": -3.6, "CCSD(T)": -3.1}, "spread_across_methods_in_powers_of_ten": 2.4, "in_ωB97M-V": {"set_by": "the products' parting", "ΔH_kJ_per_mol": 302, "log10_of_the_prefactor_of_exp(−ΔH/RT)_per_s": 20.2}}}, "species": [{"species": "SEt2", "name": "diethylsulfur", "formula": "C4H10S", "spin": "singlet", "starts_relaxed": {"by the learned potential": 32, "by DFT, until clearly higher": 3}, "in_PBE0-D3(BJ)": {"bonds_to_the_centre": [{"ligand": "Et", "count": 2, "distances_Å": {"S–C": 1.807}, "bond_order": 1.0, "relaxed_force_constant_N_per_m": 292, "ligand's_intrinsic_charge_e": -0.04}], "angles_degrees": {"C–S–C": [102]}, "centre's_charge_e": {"intrinsic": 0.07, "Bader": -0.02}, "dipole_moment_D": 1.72, "highest_filled_level_eV": -6.23, "orbital_gap_eV": 6.01, "zero_point_energy_kJ_per_mol": 350.0, "entropy_at_298_K_J_per_mol_K": 344, "strongest_harmonic_infrared_bands_[cm⁻¹,km/mol]": [[1287, 22], [3047, 46], [3062, 32], [3117, 48], [3137, 43]], "atoms_Å": "S 0.000 0.000 0.000; C -1.052 -0.762 -2.483; C 0.185 -0.800 -1.610; H -1.909 -1.196 -1.966; H -1.313 0.260 -2.766; H -0.886 -1.322 -3.407; H 1.048 -0.377 -2.128; H 0.448 -1.829 -1.357; C 0.783 2.397 -1.224; C -0.336 1.714 -0.463; H 0.536 3.446 -1.407; H 1.717 2.355 -0.663; H 0.952 1.928 -2.195; H -1.277 1.763 -1.015; H -0.510 2.210 0.494"}}, {"species": "SEt", "name": "ethylsulfur", "formula": "C2H5S", "spin": "doublet", "⟨S²⟩_in_ωB97M-V": 0.753, "starts_relaxed": {"by the learned potential": 16, "by DFT, until clearly higher": 3}, "in_PBE0-D3(BJ)": {"bonds_to_the_centre": [{"ligand": "Et", "count": 1, "distances_Å": {"S–C": 1.788}, "bond_order": 1.07, "relaxed_force_constant_N_per_m": 298, "ligand's_intrinsic_charge_e": 0.0}], "centre's_charge_e": {"intrinsic": 0.0, "Bader": -0.04}, "centre's_intrinsic_spin_population": 0.97, "dipole_moment_D": 1.82, "highest_filled_level_eV": -6.6, "orbital_gap_eV": 2.87, "zero_point_energy_kJ_per_mol": 169.8, "entropy_at_298_K_J_per_mol_K": 283, "strongest_harmonic_infrared_bands_[cm⁻¹,km/mol]": [[1275, 13], [1420, 10], [3049, 24], [3123, 16], [3141, 15]], "atoms_Å": "S 0.000 0.000 0.000; C -0.176 -1.625 -2.270; C -0.174 -0.196 -1.769; H -0.998 -2.190 -1.830; H 0.754 -2.131 -2.008; H -0.286 -1.652 -3.358; H -1.093 0.333 -2.045; H 0.634 0.391 -2.220"}}, {"species": "Et", "name": "ethyl radical", "formula": "C2H5", "smiles": "[CH2]C", "spin": "doublet", "⟨S²⟩_in_ωB97M-V": 0.753}], "run_times": ["search over shapes, conformers and spins, with the learned potential OrbMol-v2, 3 runs (7 to 15 atoms): 13 to 35 s each on 4 vCPUs (AMD EPYC, Intel Xeon).", "PBE0-D3(BJ) relaxations and vibrations, in the DFT code, 3 runs (7 to 15 atoms): 20 to 99 s each on 4 vCPUs (AMD EPYC).", "single points in four functionals, with PBE0's charges and bond orders, in the DFT code, 3 runs (7 to 15 atoms): 19 to 69 s each on 4 vCPUs (AMD EPYC).", "CCSD(T) in a triple-zeta basis, and MP2 in a quadruple-zeta one, in the DFT code (15 atoms): 37 s on 16 vCPUs (AMD EPYC).", "CCSD(T) in a triple-zeta basis, and MP2 in a quadruple-zeta one, in the DFT code (8 atoms): 48 s on 8 vCPUs (AMD EPYC).", "CCSD(T) in a triple-zeta basis, and MP2 in a quadruple-zeta one, in the DFT code (7 atoms): 9 s on 4 vCPUs (AMD EPYC).", "PBE0-D3(BJ) single points of the two unrelaxed fragments, in the DFT code (8 atoms): 6 s on 4 vCPUs (AMD EPYC)."]}